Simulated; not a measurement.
{"formula": "Ag2ZrTe3", "space_group": "C2/m", "property": "orbital make-up of the electronic states", "method": {"name": "r²SCAN+rVV10, with Löwdin's projections of the states", "program": "our DFT code", "known_error": "In our tests on 61 crystals, our DFT code and VASP agreed within 0.05 eV on a centre and 1 point on a share nine times in ten, but another choice of orbitals often changes a share by 10 to 60% of itself, and typically moves a centre by 0.1 eV, or by 0.3 for an early metal's d and 0.7 for a metal's p."}, "notes": ["Our DFT code projects the states on free atoms' orbitals, made orthogonal by Löwdin's method, and our own script averages over energy, so counts and shares are approximate.", "A shell's centre is the mean energy of the middle 80% of its filled states, over all its element's atoms, and its marks are the means around their 10% and 90% points. Its count includes its share of the bonds, so a formally empty shell has one too.", "Energies are from the valence-band top, and states are counted down to −12 eV, or −17 for Zr 4d, Te 5s and Te 5p. A shell may have gaps between its marks, so its centre is a mean and needn't be a level. Weight in a distant band can pull a mark far out, and the centre too.", "The shares of the highest filled and the lowest empty state are means over any states that are degenerate with them. Those within 0.3 eV can differ, since a flatter band nearby can outweigh that state.", "The rest of the states lies in shells that aren't named, such as most elements' outer s, or in no orbital, as between the atoms. Most metals' empty p shells aren't projected on, so their neighbours' counts and shares take in part of that weight.", "These states are calculated without spin–orbit coupling, which would split Te 5p.", "The remaining notes are on the crystal's structure and ground state.", "r²SCAN+rVV10 puts Cu's and Ag's filled d levels too high, so such a compound's gap is typically 0.6 to 1.1 eV too narrow, and can close."], "structure": {"cell": {"a": 21.019, "b": 4.216, "c": 7.533, "beta": 92.97}, "sites": [["Ag", "4i", 0.04, 0, 0.1584], ["Ag", "4i", 0.2921, 0, 0.5506], ["Zr", "4i", 0.3536, 0, 0.9367], ["Te", "4i", 0.0962, 0, 0.8311], ["Te", "4i", 0.2429, 0, 0.1981], ["Te", "4i", 0.4217, 0, 0.6268]], "relaxed_in": "r²SCAN+rVV10", "starting_structure": "a calculated one, made by putting other elements into a structure from the Materials Project or the Crystallography Open Database and relaxing it with the learned potential PET-OMat"}, "values": {"filled_shells": {"Ag 4d": {"electrons_per_atom": 9.8, "centre_eV": -4.58, "lower_mark_eV": -5.4, "upper_mark_eV": -2.9}, "Zr 4d": {"electrons_per_atom": 2.9, "centre_eV": -2.6, "lower_mark_eV": null, "upper_mark_eV": -0.9}, "Te 5s": {"electrons_per_atom": 1.8, "centre_eV": -11.26, "lower_mark_eV": -11.9, "upper_mark_eV": -7.9}, "Te 5p": {"electrons_per_atom": 4.5, "centre_eV": -2.71, "lower_mark_eV": -5.2, "upper_mark_eV": -0.9}}, "shares_within_0.3_eV_of_the_valence_band_top_percent": {"Te 5p": 69, "Zr 4d": 14, "Ag 4d": 12, "Te 5s": 1, "the rest": 3}, "shares_within_0.3_eV_of_the_conduction_band_bottom_percent": {"Zr 4d": 75, "Te 5p": 12, "Ag 4d": 2, "Te 5s": 1, "the rest": 10}, "shares_of_the_highest_filled_state_percent": {"Te 5p": 80, "Ag 4d": 9, "Zr 4d": 6, "Te 5s": 2, "the rest": 3}, "shares_of_the_lowest_empty_state_percent": {"Zr 4d": 76, "Te 5p": 11, "Ag 4d": 2, "Te 5s": 1, "the rest": 10}}, "ground_state": {"method": "r²SCAN+rVV10", "program": "our DFT code", "energy_above_hull_meV_per_atom": 7, "magnetic_order": "none"}, "notes_on_the_results": {"notes": ["Part of Zr 4d lies far down, among the s bands, which pull its lower mark down to −7.2 eV, so that isn't given as a value."]}, "run_times": {"this_property": ["Our DFT code, r²SCAN+rVV10 single point with density of states (12 atoms, 196 k-points, 1,568-point k-mesh for the density of states): 2.2 min on 16 vCPUs (AMD EPYC)."]}}